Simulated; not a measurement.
{"formula": "Hf2ZrCu6", "space_group": "P6/mmm", "property": "plasma frequency and Fermi velocity", "method": {"name": "r²SCAN", "program": "The DFT code and BoltzTraP2 26.3.1", "known_error": "In our tests on 28 metals, its plasma frequencies missed the measured ones by 13% in the median and were mostly too high, most of all in the magnets Fe and FeSn, at 1.7 and 2.6 times the measured."}, "notes": ["BoltzTraP2 interpolated the bands from 144 irreducible k-points. The sums over the Fermi surface are at 300 K, without spin–orbit coupling. The plasma frequency is Drude's, unscreened. All electrons are taken to have one mean free path λ, which isn't calculated. Correlations that make electrons heavier are left out."], "structure": {"cell": {"a": 7.355, "c": 2.861}, "sites": [["Hf", "2c", "1/3", "2/3", 0], ["Zr", "1a", 0, 0, 0], ["Cu", "6k", 0.3347, 0, 0.5]], "relaxed_in": "r²SCAN", "starting_structure": "a calculated one from the Alexandria database"}, "values": {"plasma_frequency_eV": 4.35, "rms_fermi_velocity_1e5_m_per_s": 5.31, "resistivity_times_mean_free_path_1e-16_ohm_m2": 14.6, "lowest_plasma_frequency_eV": 4.2, "highest_plasma_frequency_eV": 4.63, "resistivity_times_mean_free_path_along_best_axis_1e-16_ohm_m2": 12.4, "resistivity_times_mean_free_path_along_worst_axis_1e-16_ohm_m2": 15.9}, "ground_state": {"method": "r²SCAN", "program": "dft", "energy_above_hull_meV_per_atom": 39, "magnetic_order": "none"}, "notes_on_the_results": {"notes": ["The plasma frequency is 4.20 eV in the ab plane and 4.63 along c, with a root mean square of 4.35. On their own k-mesh, these sums have 0.38 states per eV and atom at the Fermi level.", "The resistivity times λ is 15.9 × 10⁻¹⁶ Ω m² in the ab plane and 12.4 along c, with a harmonic mean of 14.6."]}, "run_times": {"this_property": ["r²SCAN single point with band energies, 2 runs (9 atoms, 378 k-points): 16 s (bands at 72 k-points) and 24 s (bands at 144 k-points) on 4 vCPUs (AMD EPYC).", "r²SCAN single point with band energies (9 atoms, 378 k-points, bands at 320 k-points): 17 s on 16 vCPUs (AMD EPYC).", "BoltzTraP2, band interpolation and Boltzmann transport, 2 runs (9 atoms, 7 bands): 10 s (72 irreducible k-points) and 13 s (144 irreducible k-points) on 4 vCPUs (AMD EPYC).", "Together these used 8.7 vCPU-minutes."]}}